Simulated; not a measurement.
{"formula": "MgZn7O8", "space_group": "P3m1", "property": "refractive index and optical absorption", "method": {"name": "r²SCAN by independent particles, moved to HSE06's gap, without excitons, local fields, phonons or spin–orbit coupling", "program": "dft", "known_error": "In our tests on 54 crystals with direct gaps over 1.2 eV, it missed the refractive index measured below the gap by 3% on average, while Abbe numbers were about a quarter too high, and absorption near the edge was often only half the measured."}, "notes": ["The onsets share the error of HSE06's gap. In our tests on 31 oxides and halides of Zn, Cd, Ga, In, Ge, Sn or Sb, HSE06's gap was nearly always narrower than the measured one, by 0.55 eV on average.", "The remaining notes are on the crystal's structure and ground state.", "The gap of an oxide of Zn, Cd, In or tetravalent Sn in r²SCAN is often half the real one."], "values": {"refractive_index_at_long_wavelengths": 1.89, "electronic_permittivity": 3.58, "refractive_index_at_589_nm": 1.96, "refractive_index_at_589_nm_by_polarisation": {"across c": 1.96, "along c": 1.97}, "birefringence_at_long_wavelengths": 0.008, "birefringence_at_589_nm": 0.006, "abbe_number": 12, "onset_of_direct_absorption_at_1_per_μm_eV": 2.84, "onset_above_band_gap_eV": 0.01, "onset_of_direct_absorption_at_10_per_μm_eV": 3.54, "direct_absorption_at_589_nm_per_μm": 0, "efficiency_of_an_ideal_solar_cell_0.5_μm_thick_by_direct_absorption_percent": 6.5}, "structure": {"cell": {"a": 6.479, "c": 5.198}, "sites": [["Mg", "1a", 0, 0, 0], ["Zn", "1b", "1/3", "2/3", 0.4987], ["Zn", "3d", 0.5007, 0.4993, 0.9979], ["Zn", "3d", 0.8332, 0.1668, 0.5005], ["O", "1a", 0, 0, 0.3794], ["O", "1b", "1/3", "2/3", 0.8801], ["O", "3d", 0.5001, 0.4999, 0.3797], ["O", "3d", 0.8342, 0.1658, 0.881]], "relaxed_in": "r²SCAN", "starting_structure": "a calculated one from the Materials Project"}, "ground_state": {"method": "r²SCAN", "program": "dft", "energy_above_hull_meV_per_atom": 12, "magnetic_order": "none"}, "notes_on_the_results": {"notes": ["Every transition is moved up by 1.28 eV, which makes the least direct gap 2.82 eV, as in HSE06. That is also its band gap.", "The transition across r²SCAN's least direct gap, at Γ, is allowed: its Kane energy 2|p|²/m is 3.2 eV, as a mean over polarisations (4.8 across c and 0.00 along c). That is summed over the 2 transitions within about 0.03 eV of the lowest. Another strong transition lies only 0.10 eV higher, and isn't counted.", "Some polarisation reaches 1 per μm at 2.83 eV, and at 2.92 eV all of them do, a spread of 0.10 eV. By axis, it is first reached at 2.83 eV across c and 2.92 eV along c.", "Up to 10 eV, the mean ε₂, smoothed, has a peak of 2.6 at 9.1 eV.", "Sunlight (AM1.5G) offers 2.9 mA/cm² above the band gap of 2.82 eV, of which a film 500 nm thick on a mirror, with no reflection at its front, absorbs 2.8. With only the radiative loss of a perfect absorber with that gap, a film's efficiency would be 6.5%."]}, "run_times": {"this_property": ["HSE06 single point (16 atoms, 60 k-points): 18 s on 16 vCPUs (AMD EPYC).", "r²SCAN single point with independent-particle optics, 2 runs (16 atoms, 150 k-points): 39 s (1 k-point for the optics, 23 empty bands) and 27 min (44 empty bands) on 4 vCPUs (Intel Xeon).", "Together these used 1.9 vCPU-hours."]}}